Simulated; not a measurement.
{"formula": "Zn2WO4", "space_group": "C2/c", "property": "point defect", "of": {"defect": "O vacancy", "site_is_one_of": [["O", "8f", 0.1522, 0.4502, 0.1577], ["O", "8f", 0.1512, 0.2948, 0.676]]}, "method": {"name": "DD-RSH-CAM supercell at one k-point, with the atoms held where r²SCAN left them after a search in PBEsol, and corrected for its size", "program": "VASP 6.6.1, with our DFT code for the band gap and the permittivities, and pydefect 0.10.1 for the correction", "known_error": "Seven anion vacancies' levels were 0.2 eV from measured ones on average."}, "notes": ["Charges from +2 to −4 were calculated, in a supercell of 70 atoms whose images lie 10.2 Å apart. There, at one mean-value k-point, away from Γ, VASP relaxed 20 defect structures with PBEsol, and then, with r²SCAN, the best at each charge that the defect held. A relaxation stops, often at its first step in the second functional, once it is predicted to gain under 4 meV more in the first or 8 meV in the second, and that gain is counted. One that runs out of steps may have up to 50 meV left. The size correction (after Kumagai and Oba) uses a static permittivity of 13 to 31 by axis.", "Each charge's spin was chosen at a k-point that splits degenerate levels, and in PBEsol unless another came close there, so a higher one may be the true one.", "The remaining notes are on the crystal's structure and ground state.", "The gap in r²SCAN is typically 20 to 30% too narrow, by our tests."], "caution": "Some of these results are doubtful; see the notes after them.", "values": {"host_band_gap_eV": 2.12, "stable_charges": null, "transition_levels": [{"charges": "+2/+1", "above_valence_band_eV": 0.19, "below_conduction_band_eV": 1.93}, {"charges": "+1/-1", "above_valence_band_eV": null, "below_conduction_band_eV": null}, {"charges": "-1/-2", "above_valence_band_eV": 1.4, "below_conduction_band_eV": 0.72}]}, "structure": {"cell": {"a": 7.924, "b": 10.906, "c": 4.787, "beta": 115.23}, "sites": [["Zn", "8f", 0.1433, 0.1192, 0.4662], ["W", "4e", 0, 0.6029, 0.25], ["O", "8f", 0.1522, 0.4502, 0.1577], ["O", "8f", 0.1512, 0.2948, 0.676]], "relaxed_in": "r²SCAN", "starting_structure": "a calculated one from the Open Quantum Materials Database"}, "ground_state": {"method": "r²SCAN", "program": "our DFT code", "energy_above_hull_meV_per_atom": 92, "magnetic_order": "none"}, "notes_on_the_results": {"notes": ["VASP then ran DD-RSH-CAM on six of the defect's structures and on the perfect cell, with the atoms held. Those are the states that were stable in r²SCAN or might become so, and the hybrid hasn't tested any other charge. The valence-band top is the perfect cell's highest level, moved by r²SCAN's step from its k-point to the true top, and the gap of 2.1 eV is DD-RSH-CAM's by our DFT code. These values leave out spin–orbit coupling, which narrows the ground state's gap by 0.05 eV. DD-RSH-CAM's share of exact exchange falls from 100% at short range to 16% at long range, which is the inverse of the crystal's electronic permittivity, and is half way between at 0.4 Å. Where a band edge is made of d levels whose shell isn't full, DD-RSH-CAM's gap can be far too wide: by 1 to 3 eV in the monoxides from MnO to NiO (Liu et al., 2020, J. Phys.: Condens. Matter 32, 015502). In our tests it is 0.7 eV too wide in TiO₂, whose shell is empty, and in LiCoO₂, whose cobalt has no moment, it is 6.5 eV where HSE06 gives 4.2.", "At a charge of 0 it was run only without spin, between two states that have spin. So a lower state there may have been missed, and the level that skips it isn't settled.", "As the Fermi level rises through the gap, the defect's charge seems to go from +2 to +1, then −1, then −2. (+2/+1) lies 0.19 eV above the valence-band top and 1.93 eV below the conduction-band bottom. (+1/−1) isn't settled, and came out 1.23 eV above the valence-band top and 0.88 eV below the conduction-band bottom. It takes more than one electron at once, but there the charge 0 lies 0.07 eV higher, so near that a negative U isn't shown. (−1/−2) lies 1.40 eV above the valence-band top and 0.72 eV below the conduction-band bottom.", "Counting from the valence-band top, the study from r²SCAN's energies, in HSE06's gap of 1.9 eV, has (+2/+1) at 0.44 eV; (+1/0) at 0.74 eV; (0/−1) at 1.08 eV; (−1/−2) at 1.37 eV. That puts (+2/+1) 1.43 eV, (+1/0) 1.13 eV, (0/−1) 0.79 eV and (−1/−2) 0.50 eV below HSE06's conduction-band bottom.", "At a charge of +2, its nearest W (at first 1.78 Å away) moves about 0.45 Å outwards, and its nearest Zn (at first 2.15 Å away) moves about 0.45 Å outwards. At a charge of +1, with one unpaired electron and 80% of the atoms' spin on one W, its nearest W (at first 1.78 Å away) moves about 0.3 Å outwards, and its nearest Zn (at first 2.15 Å away) moves about 0.45 Å outwards. At a charge of −1, with one unpaired electron and 77% of the atoms' spin on one W, its nearest W (at first 1.78 Å away) moves about 0.25 Å inwards, and its nearest Zn (at first 2.15 Å away) moves about 0.6 Å inwards. At a charge of −2, with two unpaired electrons and 87% of the atoms' spin on one W, its nearest W (at first 1.78 Å away) moves about 0.15 Å inwards, and its nearest Zn (at first 2.15 Å away) moves about 0.7 Å inwards.", "At a charge of −3, DD-RSH-CAM leaves a force of 2.5 eV/Å, net of any in the perfect cell, on an atom of a localised state that misses being stable by 0.24 eV, so that state might gain up to some tenths of an eV by relaxing.", "It didn't settle on every site, so a lower one may have been missed. That near the valence-band top, and at so high a charge, (+2/+1) may not lie in the gap at all, given the error of the correction for the cell's size.", "In r²SCAN another spin lay about as low at a charge of −2. The hybrid wasn't run with that spin, so such a charge may be more stable than it seems here."]}, "run_times": {"this_property": ["Our DFT code, r²SCAN DFPT permittivity and Born charges with their ground state (14 atoms, 144 k-points, further k-points of its own for the field's response): 99 s on 16 vCPUs (AMD EPYC).", "Our DFT code, RPA@r²SCAN dielectric matrix at one q-point with its ground state (14 atoms, 4 k-points, 781 empty bands, 150 eV screening cutoff): 15 s on 16 vCPUs (Intel Xeon).", "Our DFT code, DD-RSH-CAM single point (14 atoms, 90 k-points): 2.1 min on 16 vCPUs (AMD EPYC).", "Our DFT code, DD-RSH-CAM's screened stand-in single point with band energies (14 atoms, 90 k-points, bands at 4 k-points): 2.4 min on 16 vCPUs (AMD EPYC).", "Our DFT code, r²SCAN single point (14 atoms, 60 k-points): 7 s on 4 vCPUs (AMD EPYC).", "Our DFT code, HSE06 single point with band energies (14 atoms, 90 k-points, bands at 4 k-points): 2.4 min on 16 vCPUs (AMD EPYC).", "Our DFT code, r²SCAN single point with band energies (14 atoms, 96 k-points, bands at 4 k-points): 11 s on 4 vCPUs (AMD EPYC).", "Our DFT code, r²SCAN DFPT Γ-point phonons, permittivity and Born charges with their ground state (14 atoms, 144 k-points, further k-points of its own for the field's response): 2.7 min on 16 vCPUs (AMD EPYC).", "pydefect, finite-size charge corrections, 29 runs: 2 to 3 s each on 4 vCPUs, summing to 68 s.", "Its runs, timed or not, include those on the perfect crystal, and the semilocal search for the defect's structures."]}}